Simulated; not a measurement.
{"conductor": "Mo (bcc)", "boundary": "Σ33 (714)[11-2] symmetric tilt boundary", "disorientation_deg": 33.6, "series": ["The resistance of grain boundaries in Mo (bcc): symmetric tilt about [11-2]", "The resistance of the Σ33 (714)[11-2] symmetric tilt boundary in cubic conductors"], "method": "Landauer transmission at zero bias between two semi-infinite perfect crystals, from plane-wave PAW DFT in our DFT code, in r²SCAN, PBEsol and LAK (the meta-GGA of Lebeda, Aschebrock and Kümmel), all on one structure. The junction's potential comes from a slab of 128 atoms, with about 15 Å or more of each crystal, k-points that span 38 Å or more, a Gaussian smearing of 0.1 eV and no search for lower electronic states. The program then solved that slab again with Fermi–Dirac occupations at 300 K, on k-points that it chose for an error of 1% in the resistance (128 inequivalent ones in r²SCAN, where the table of runs counts the first run's). Each crystal's potential comes from a bulk run of its own. The plane waves fade out smoothly around 450 eV in r²SCAN, 300 eV in PBEsol and 570 eV in LAK. The conductance per area, G, is averaged over the electrons' energies at 300 K, with the atoms at rest, and is summed over 828 inequivalent k-points in r²SCAN, which the program refined. With G₁ and G₂ the perfect crystals' ballistic conductances, the specific resistance is 1/G − (1/G₁ + 1/G₂)/2, a formula that takes the arriving electrons' directions to be randomised. 1 fΩ m² is 10⁻¹⁵ Ω m².", "structure_found_by": "The clean boundary is flat, ordered and at 0 K. 1,337 trials on interatomic potentials, ranked by the learned potential PET-MAD, proposed its forms. r²SCAN relaxed the best in a periodic bicrystal, whose boundaries are about 13 Å apart, and this is the lowest that ended soundly, or the simplest that ties with it. It was then set between two perfect crystals at r²SCAN's lattice, which were held at the offset of that bicrystal's grains, and r²SCAN relaxed the 20 Å between them again, in a slab with about 7 Å or more of each.", "tests": "On 15 ordered grain boundaries in 11 conductors, 25 Å of each crystal in the slab changed the resistance by at most 0.5%. Relaxing a region about 10 Å thicker around each of those boundaries changed its resistance by at most 2%. As a second code, SIESTA with TBtrans repeated 200 of our smaller ordered boundaries in PBEsol, on the same structures and by the same formula. Of those, 95 had a guest, and 183 were drawn at random. It gave no result on 2 more. Our DFT code's whole resistance differed from SIESTA's by a median 1.3%, and by at most 20%.", "lab_check": "This method missed its lab check. As a share of what measured polycrystals show for each boundary crossed, which is itself uncertain by up to twofold, the median resistance of clean coincidence boundaries was about 90% in Al, 20% in Cu and 20% in Ni. Against less certain measurements it was about 50% in Au and 80% in Mo. Aluminium's coherent twin resisted 9 times as much as in its one measurement, in each of two programs. Earlier studies by this method missed too, as real boundaries in bulk metals resisted more than the calculated ones.", "results": {"r²SCAN": {"specific_resistance_fOhm_m2": 0.804, "conductance_per_fOhm_m2": 0.6112, "perfect_crystal's_ballistic_conductance_per_fOhm_m2": 1.2, "percent_of_channels_reflected": 49.2, "program's_estimate_of_the_k_sum's_error_in_the_conductance_percent": 0.7}, "PBEsol": {"specific_resistance_fOhm_m2": 0.778, "conductance_per_fOhm_m2": 0.6319, "perfect_crystal's_ballistic_conductance_per_fOhm_m2": 1.24, "percent_of_channels_reflected": 49.1, "program's_estimate_of_the_k_sum's_error_in_the_conductance_percent": 0.8}, "LAK": {"specific_resistance_fOhm_m2": 0.838, "conductance_per_fOhm_m2": 0.5875, "perfect_crystal's_ballistic_conductance_per_fOhm_m2": 1.16, "percent_of_channels_reflected": 49.2, "program's_estimate_of_the_k_sum's_error_in_the_conductance_percent": 0.7}}, "range_across_methods_as_percent_of_their_mean": 7.5, "resistivity_that_one_such_boundary_across_a_line_every_10_nm_would_add_uOhm_cm": {"r²SCAN": 8.04, "PBEsol": 7.78, "LAK": 8.38}, "copper_calculated_likewise": {"boundary": "Σ5 (210)[001] symmetric tilt boundary", "specific_resistance_fOhm_m2": {"r²SCAN": 0.142, "PBEsol": 0.14, "LAK": 0.146}, "this_boundary's_over_that": {"r²SCAN": 5.7, "PBEsol": 5.6, "LAK": 5.7}}, "the_boundary": {"about": "In r²SCAN, for the clean boundary in the periodic bicrystal. A bond joins atoms within 3.8 Å. An atom is disturbed if its neighbours lie, as a root mean square, over a tenth of the shortest bond from their places in either grain.", "lattice_constants_A": [3.151, 3.151, 3.151], "energy_J_m2": 2.231, "excess_volume_A3_per_A2": 0.3, "repeat's_area_A2": 40.3, "the_boundary's_plane_is": "a glide plane", "disturbed_atoms_per_nm2": 34.7, "net_bonds_missing_per_nm2": 5.0, "shortest_distances_A": {"bicrystal": {"Mo–Mo": 2.42}, "bulk": {"Mo–Mo": 2.73}}}, "its_electrons": {"method": "r²SCAN", "percent_reflected_at_0.15_eV_below_the_Fermi_level_at_it_and_0.15_eV_above": [48, 49, 51], "least_and_most_Bader_charge_e": {"between_the_crystals": {"Mo": [-0.18, 0.08]}, "in_the_lower_crystal": {"Mo": 0.01}}}, "structure": {"repeat_in_the_plane_A": [[7.7178, 0.0, 0.0], [0.0, 5.225, 0.0]], "lower_crystal": {"fills_the_heights_below_A": 3.254, "vectors_A": [[0.0, 5.225, 0.0], [-7.7178, 0.0, 0.0], [1.2863, -2.375, 0.3878]], "atoms_A": [["Mo", 1.929, 1.306, 6.551]]}, "atoms_between_A": [["Mo", 7.072, 4.633, 3.442], ["Mo", 0.645, 2.252, 3.835], ["Mo", 1.926, 5.099, 4.225], ["Mo", 3.214, 2.723, 4.611], ["Mo", 4.499, 0.351, 4.998], ["Mo", 5.789, 3.2, 5.382], ["Mo", 7.074, 0.827, 5.781], ["Mo", 0.642, 3.678, 6.156], ["Mo", 1.931, 1.301, 6.555], ["Mo", 3.215, 4.148, 6.944], ["Mo", 4.503, 1.782, 7.316], ["Mo", 5.79, 4.636, 7.717], ["Mo", 7.069, 2.262, 8.098], ["Mo", 0.636, 5.109, 8.492], ["Mo", 1.923, 2.728, 8.869], ["Mo", 3.222, 0.331, 9.258], ["Mo", 4.515, 3.219, 9.667], ["Mo", 5.768, 0.858, 10.028], ["Mo", 7.08, 3.689, 10.413], ["Mo", 0.637, 1.335, 10.801], ["Mo", 1.924, 4.1, 11.242], ["Mo", 3.197, 1.671, 11.443], ["Mo", 4.5, 4.662, 12.074], ["Mo", 5.828, 2.445, 12.449], ["Mo", 7.112, 0.03, 12.541], ["Mo", 3.253, 2.643, 13.661], ["Mo", 1.969, 5.058, 13.754], ["Mo", 0.641, 2.05, 14.129], ["Mo", 7.056, 4.283, 14.759], ["Mo", 5.783, 1.487, 14.96], ["Mo", 4.496, 3.947, 15.402], ["Mo", 3.221, 1.077, 15.789], ["Mo", 1.909, 3.471, 16.175], ["Mo", 0.656, 0.606, 16.535], ["Mo", 7.081, 2.944, 16.945], ["Mo", 5.782, 0.116, 17.334], ["Mo", 4.495, 2.496, 17.711], ["Mo", 3.21, 4.875, 18.105], ["Mo", 1.931, 2.024, 18.486], ["Mo", 0.644, 4.395, 18.887], ["Mo", 7.074, 1.536, 19.259], ["Mo", 5.79, 3.913, 19.648], ["Mo", 4.501, 1.065, 20.046], ["Mo", 3.216, 3.439, 20.422], ["Mo", 1.93, 0.587, 20.821], ["Mo", 0.64, 2.963, 21.204], ["Mo", 7.072, 0.111, 21.592], ["Mo", 5.785, 2.486, 21.978], ["Mo", 4.504, 4.865, 22.368], ["Mo", 3.214, 2.021, 22.76]], "upper_crystal": {"fills_the_heights_above_A": 22.949, "vectors_A": [[0.0, -5.225, 0.0], [7.7178, 0.0, 0.0], [-1.2863, 2.375, 0.3878]], "atoms_A": [["Mo", 5.788, 3.919, 19.652]]}}, "run_times": ["r²SCAN relaxation between two leads, in our DFT code (86 atoms): 16 s on one H200.", "r²SCAN transmission in our DFT code (128 atoms): 305 s on one H200.", "PBEsol transmission in our DFT code (128 atoms): 228 s on one H200.", "LAK transmission in our DFT code (128 atoms): 388 s on one H200."]}